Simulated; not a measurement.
{"formula": "V3Mn2Al2", "space_group": "R-3m", "property": "orbital make-up of the electronic states", "method": {"name": "r²SCAN, with Löwdin's projections of the states", "program": "our DFT code", "known_error": "In our tests on 61 crystals, our DFT code and VASP agreed within 0.05 eV on a centre and 1 point on a share nine times in ten, but another choice of orbitals often changes a share by 10 to 60% of itself, and typically moves a centre by 0.1 eV, or by 0.3 for an early metal's d and 0.7 for a metal's p."}, "notes": ["Our DFT code projects the states on free atoms' orbitals, made orthogonal by Löwdin's method, and our own script averages over energy, so counts and shares are approximate.", "A shell's centre is the mean energy of the middle 80% of its filled states, over all its element's atoms, and its marks are the means around their 10% and 90% points. Its count includes its share of the bonds, so a formally empty shell has one too.", "Energies are from the Fermi level, and states are counted down to −12 eV, or −17 for V 3d and Al 3p. A shell may have gaps between its marks, so its centre is a mean and needn't be a level. Weight in a distant band can pull a mark far out, and the centre too.", "Densities of states are of both spins, and are converged to about 5%, except beside narrow peaks and in dips. Those at the Fermi level are averaged over about 0.1 eV, so beside a steep edge they take in its tail.", "The rest of the states lies in shells that aren't named, such as most elements' outer s, or in no orbital, as between the atoms. Most metals' empty p shells aren't projected on, so their neighbours' counts and shares take in part of that weight.", "The remaining notes are on the crystal's structure and ground state.", "r²SCAN can give a metal moments that are too large, or that the real one lacks, and can choose the wrong order.", "r²SCAN's large moments on V made several metals' volumes over 5% too large in our tests."], "values": {"filled_shells": {"V 3d": {"electrons_per_atom": 4.0, "centre_eV": -1.47, "lower_mark_eV": -3.5, "upper_mark_eV": -0.4}, "Mn 3d": {"electrons_per_atom": 5.8, "centre_eV": -2.4, "lower_mark_eV": -3.8, "upper_mark_eV": -0.9}, "Al 3p": {"electrons_per_atom": 2.6, "centre_eV": -3.05, "lower_mark_eV": -5.7, "upper_mark_eV": -0.9}}, "states_at_the_fermi_level_per_eV_per_atom": 0.22, "mean_states_per_eV_per_atom_in_ranges_from_the_fermi_level": {"−1.5 to 0 eV": 1.06, "−0.3 to 0 eV": 0.69, "0 to 0.3 eV": 0.23, "0 to 1.5 eV": 0.54}, "shares_at_the_fermi_level_percent": {"V 3d": 57, "Mn 3d": 22, "Al 3p": 7, "the rest": 14}, "states_at_the_fermi_level_per_eV_per_atom_of_its_element": {"V 3d": 0.3, "Mn 3d": 0.17, "Al 3p": 0.052}}, "structure": {"cell": {"a": 4.261, "c": 18.21}, "sites": [["V", "3a", 0, 0, 0], ["V", "6c", 0, 0, 0.1487], ["Mn", "6c", 0, 0, 0.2856], ["Al", "6c", 0, 0, 0.4269]], "relaxed_in": "r²SCAN", "starting_structure": "a calculated one from the Alexandria database"}, "ground_state": {"method": "r²SCAN", "program": "our DFT code", "energy_above_hull_meV_per_atom": 11, "magnetic_order": "antiferromagnetic"}, "notes_on_the_results": {"notes": ["Within 1.5 eV of the Fermi level the density of states, per eV and atom and averaged over about 0.1 eV, is highest (1.48) at −1.00 eV. Within 1.5 eV of the Fermi level it is lowest (0.20) at +0.05 eV."]}, "run_times": {"this_property": ["Our DFT code, r²SCAN single point with density of states (14 atoms, 10×10×10 k-mesh, 18×18×18 k-mesh for the density of states, spin-polarised): 79 s on 16 vCPUs (AMD EPYC)."]}}